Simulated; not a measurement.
{"material": "amorphous Al₀.₉Mg₀.₁O₁.₄₅ on monolayer MoSe₂", "family": "amorphous insulators on monolayer channels", "design": {"channel": "MoSe2", "host": "Al", "guest": "Mg", "share": 0.1, "nitrogen": 0}, "what": "one periodic stack of amorphous Al₀.₉Mg₀.₁O₁.₄₅ and monolayer MoSe₂, with two interfaces", "formula": "Al54Mg6Mo12H8O91Se24", "method": "A stack is periodic, with one perfect trigonal prismatic sheet of 12 formula units between the two faces of a film of the insulator. The film was melted and quenched alone by the learned potential PET-MAD, with every mass set to 25 u, and four hydrogens on each face, which extra anions balance (two H₂O in an oxide). Restraints kept it within 21 Å, the anions apart, and each hydrogen on an anion near its face. That potential, with D3's dispersion, laid the sheet on the film and set the stack's height. Then r²SCAN+rVV10 relaxed its atoms for up to about eight steps at Γ, and r²SCAN at one other k-point lined up the sheet and the film's middle by the potentials at their atoms. The insulator's edges are medians over 6 cells of the glass alone, which PET-MAD quenched and r²SCAN relaxed. They are from PBE0 with 1/ε∞ of exact exchange, in one snapshot of PET-MAD's zero-point and 300 K vibrations. The sheet is cut from the 2H crystal, as r²SCAN+rVV10 relaxes that. Its edges are the free sheet's in HSE06, each moved as spin–orbit coupling moves r²SCAN's. The code is our DFT code, but for the crystal, the spin–orbit shifts and the glass's ε∞, which are VASP's.", "check_against_measurements": {"summary": "This method failed its check, against 20 barriers for holes by photoemission on MoS₂ and WS₂ of one or more layers. A change of insulator was 1.31 eV off (root mean square), where 0.5 was allowed and predicting no change gives 1.28. The values were 1.0 eV off, and the worst, one each of TiO₂ and ZnO, 2.5 eV. Three changes of channel on silica were 0.95 eV off, against 0.57. Six conduction edges by internal photoemission were from 0.4 eV too low to 1.4 eV too high. These figures are from before hydrogen was tethered to the anions in the melt. The channel's gap, which the barrier for electrons subtracts, is unchecked, as are the density, the permittivity and the bonds.", "properties": {}}, "caveats": ["The barriers rest on the dipoles of the film's faces, which the potential and the assumed amount of hydrogen set, and the standard errors leave that out. The potential feels no long-range field, and nothing keeps a film unpolarised. So a stack's barriers are for the film's middle, between faces whose own can differ by 2 eV. An insulator that is grown on a sheet may meet it quite differently, and its screening of the sheet's gap isn't included.", "A stack has a gap if r²SCAN gives it over 0.3 eV at its one k-point. The others are averaged in, and the mean is unsound if they are the majority.", "By our own rule, a cell is partly crystallised if its cations' strongest Bragg peak is over half a perfect crystal's. Glassy ones have 0.15 to 0.4 of it, and some lie between.", "The hybrid's gaps of these glasses can miss those of real films by about 2 eV either way. Silica's is 9.9 eV against a measured 8.9 (Afanas'ev and Stesmans, 2000).", "The quick quench leaves defects in some films, such as molecules of water, or silicon with under four anions."], "this_stack": {"electron_barrier_ev": 1.709, "hole_barrier_ev": 3.577, "r2scan_gap_at_one_k_point_ev": 2.001}, "mean_of_all_stacks": {"electron_barrier_ev": 1.892, "hole_barrier_ev": 3.392, "percent_with_a_gap": 100.0}, "partly_crystallised": false, "strongest_bragg_peak_of_the_cations": 0.276, "closest_pair_across_without_hydrogen": {"atoms": "Se–O", "angstrom": 3.08}, "hydrogens_on_no_anion": 0, "oxygens_with_two_or_more_hydrogens": 2, "quench_ps": 15.0, "structure_from_learned_potential": {"lattice_angstrom": [[11.46, 0.0, 0.0], [-5.73, 9.924, 0.0], [0.0, 0.0, 26.09]], "sites_fractional": [["Mo", 0.1666, 0.6642, 0.0616], ["Se", 0.8338, 0.3297, 0.9997], ["Se", 0.8338, 0.3314, 0.1256], ["Mo", 0.3341, 0.998, 0.0617], ["Se", 0.999, 0.6629, 0.998], ["Se", 0.0, 0.6651, 0.125], ["Mo", 0.1672, 0.1644, 0.0614], ["Se", 0.8325, 0.8305, 0.9973], ["Se", 0.8325, 0.8304, 0.1236], ["Mo", 0.3334, 0.4981, 0.0616], ["Se", 0.0006, 0.1652, 0.9983], ["Se", 0.9999, 0.1632, 0.1247], ["Mo", 0.5004, 0.8312, 0.0616], ["Se", 0.1666, 0.4976, 0.9983], ["Se", 0.1677, 0.4989, 0.1253], ["Mo", 0.501, 0.3309, 0.0619], ["Se", 0.1675, 0.9978, 0.998], ["Se", 0.1661, 0.9973, 0.1248], ["Mo", 0.6658, 0.664, 0.0612], ["Se", 0.3346, 0.3315, 0.9982], ["Se", 0.3342, 0.3314, 0.1246], ["Mo", 0.8326, 0.9973, 0.0612], ["Se", 0.4997, 0.6644, 0.9979], ["Se", 0.5, 0.6645, 0.1251], ["Mo", 0.6664, 0.1634, 0.0623], ["Se", 0.3336, 0.8312, 0.9983], ["Se", 0.3334, 0.8309, 0.1249], ["Mo", 0.8331, 0.4975, 0.062], ["Se", 0.5012, 0.1645, 0.9985], ["Se", 0.4998, 0.1642, 0.1255], ["Mo", 0.9997, 0.8307, 0.0611], ["Se", 0.6665, 0.4974, 0.9987], ["Se", 0.6664, 0.4983, 0.1254], ["Mo", 0.0012, 0.3316, 0.0623], ["Se", 0.6663, 0.9978, 0.9979], ["Se", 0.6667, 0.9965, 0.1252], ["O", 0.5116, 0.0575, 0.4719], ["Al", 0.9333, 0.9408, 0.4179], ["Al", 0.4375, 0.67, 0.5133], ["O", 0.8301, 0.0182, 0.3975], ["O", 0.5534, 0.9137, 0.3456], ["Al", 0.2197, 0.5398, 0.3316], ["O", 0.8801, 0.2999, 0.4066], ["O", 0.4046, 0.6, 0.5788], ["O", 0.0842, 0.0103, 0.3781], ["O", 0.4864, 0.8283, 0.7656], ["O", 0.059, 0.322, 0.4751], ["O", 0.2169, 0.346, 0.7304], ["Al", 0.6787, 0.9363, 0.7839], ["Al", 0.7364, 0.0078, 0.3423], ["Al", 0.6242, 0.1547, 0.8161], ["Al", 0.2105, 0.4071, 0.443], ["O", 0.6062, 0.756, 0.4819], ["O", 0.4784, 0.4771, 0.6619], ["Al", 0.6132, 0.6217, 0.796], ["Al", 0.8004, 0.5894, 0.5997], ["O", 0.4256, 0.2888, 0.7329], ["O", 0.9868, 0.0693, 0.4667], ["Al", 0.1691, 0.1872, 0.3672], ["O", 0.8494, 0.955, 0.7556], ["O", 0.9234, 0.145, 0.6677], ["Al", 0.9467, 0.301, 0.345], ["O", 0.2689, 0.2053, 0.3146], ["Al", 0.1236, 0.6867, 0.7554], ["Al", 0.2507, 0.8341, 0.6507], ["O", 0.7122, 0.0423, 0.7249], ["O", 0.0301, 0.7541, 0.3643], ["O", 0.5336, 0.8681, 0.5474], ["O", 0.0307, 0.5979, 0.4584], ["Mg", 0.1887, 0.1575, 0.7222], ["O", 0.7813, 0.6065, 0.2861], ["O", 0.4084, 0.1893, 0.6097], ["O", 0.788, 0.4632, 0.8994], ["Al", 0.0662, 0.2457, 0.6295], ["O", 0.1181, 0.5276, 0.5502], ["O", 0.5141, 0.6479, 0.3796], ["Al", 0.6009, 0.5035, 0.2838], ["Al", 0.5154, 0.5422, 0.6017], ["O", 0.6928, 0.6642, 0.5928], ["O", 0.6134, 0.4956, 0.8291], ["O", 0.1366, 0.0392, 0.5439], ["Al", 0.026, 0.8439, 0.6692], ["Al", 0.8171, 0.593, 0.7181], ["Al", 0.4273, 0.136, 0.447], ["O", 0.3271, 0.7099, 0.4832], ["Al", 0.9985, 0.0681, 0.5328], ["O", 0.6861, 0.4133, 0.6059], ["Al", 0.9212, 0.6976, 0.4177], ["O", 0.4992, 0.0997, 0.7658], ["Al", 0.1828, 0.9139, 0.3789], ["O", 0.1736, 0.9246, 0.6267], ["Al", 0.3731, 0.656, 0.7815], ["Al", 0.6731, 0.3963, 0.8503], ["O", 0.6825, 0.3268, 0.4528], ["O", 0.762, 0.0904, 0.4855], ["O", 0.6875, 0.7915, 0.818], ["O", 0.9, 0.8567, 0.2371], ["O", 0.8057, 0.1682, 0.3145], ["O", 0.9404, 0.3458, 0.7244], ["O", 0.5039, 0.4342, 0.5524], ["Al", 0.6333, 0.6771, 0.4284], ["O", 0.459, 0.5677, 0.7619], ["O", 0.057, 0.2491, 0.372], ["Al", 0.819, 0.9738, 0.6905], ["O", 0.3157, 0.4574, 0.3184], ["O", 0.5808, 0.6478, 0.2753], ["Al", 0.3961, 0.4251, 0.7199], ["O", 0.9985, 0.8396, 0.8156], ["O", 0.2973, 0.3318, 0.4103], ["Al", 0.1251, 0.4266, 0.7148], ["O", 0.2643, 0.8021, 0.3968], ["O", 0.4271, 0.2434, 0.4967], ["O", 0.8597, 0.3473, 0.5059], ["O", 0.8005, 0.7589, 0.4079], ["O", 0.879, 0.6678, 0.6589], ["O", 0.9082, 0.3189, 0.6004], ["Al", 0.6806, 0.1935, 0.4916], ["O", 0.04, 0.4731, 0.3209], ["O", 0.4115, 0.9269, 0.6775], ["O", 0.5754, 0.5012, 0.4429], ["Al", 0.6264, 0.396, 0.4037], ["O", 0.1158, 0.7424, 0.6915], ["O", 0.4857, 0.2283, 0.3908], ["O", 0.3425, 0.6248, 0.8456], ["Al", 0.2059, 0.6624, 0.4354], ["O", 0.2508, 0.8598, 0.7731], ["O", 0.5629, 0.4498, 0.3483], ["O", 0.4713, 0.3658, 0.2532], ["Al", 0.4455, 0.4062, 0.4887], ["Al", 0.5364, 0.7452, 0.3212], ["O", 0.2091, 0.5887, 0.7467], ["O", 0.0438, 0.2219, 0.5629], ["Al", 0.2379, 0.5671, 0.6003], ["O", 0.1564, 0.4306, 0.6459], ["Mg", 0.9252, 0.5863, 0.3246], ["O", 0.5287, 0.2296, 0.8447], ["Mg", 0.5038, 0.8626, 0.6261], ["Al", 0.4223, 0.1961, 0.7887], ["O", 0.2497, 0.1094, 0.7953], ["O", 0.7249, 0.8641, 0.3127], ["Al", 0.0654, 0.6461, 0.5282], ["O", 0.351, 0.7065, 0.3143], ["Al", 0.9168, 0.1735, 0.4394], ["Al", 0.3796, 0.8627, 0.345], ["O", 0.1928, 0.8212, 0.5223], ["O", 0.9436, 0.5811, 0.7559], ["O", 0.6108, 0.2198, 0.2894], ["Al", 0.9934, 0.3464, 0.5392], ["Al", 0.5196, 0.2844, 0.5606], ["O", 0.0903, 0.9563, 0.7219], ["O", 0.2145, 0.5329, 0.4013], ["O", 0.1852, 0.3298, 0.2325], ["O", 0.094, 0.6713, 0.8345], ["O", 0.8207, 0.5207, 0.3969], ["O", 0.2942, 0.7344, 0.6144], ["O", 0.3553, 0.495, 0.4852], ["O", 0.7606, 0.325, 0.81], ["O", 0.9099, 0.9039, 0.6496], ["O", 0.676, 0.8765, 0.6459], ["Al", 0.6864, 0.9254, 0.5125], ["Al", 0.8667, 0.4216, 0.445], ["Al", 0.7484, 0.2954, 0.6009], ["Al", 0.8413, 0.4055, 0.7543], ["O", 0.6232, 0.2069, 0.5535], ["O", 0.6859, 0.2151, 0.66], ["O", 0.7574, 0.6795, 0.7529], ["O", 0.8264, 0.9367, 0.5494], ["O", 0.3208, 0.977, 0.3318], ["O", 0.7177, 0.4192, 0.7182], ["Al", 0.7674, 0.7589, 0.2768], ["O", 0.9958, 0.8384, 0.4606], ["Al", 0.8525, 0.8292, 0.7911], ["Al", 0.8075, 0.193, 0.6908], ["O", 0.1709, 0.1765, 0.644], ["Al", 0.1453, 0.9313, 0.4952], ["O", 0.9224, 0.6302, 0.5548], ["Al", 0.775, 0.8376, 0.6065], ["Al", 0.2319, 0.0925, 0.6057], ["Mg", 0.4261, 0.177, 0.3196], ["Al", 0.4251, 0.4665, 0.3701], ["O", 0.6689, 0.0393, 0.8305], ["Al", 0.1483, 0.9399, 0.7824], ["Mg", 0.392, 0.8923, 0.5091], ["Al", 0.4204, 0.9321, 0.7443], ["Mg", 0.5594, 0.297, 0.6745], ["Al", 0.3103, 0.3367, 0.2705], ["O", 0.2563, 0.0072, 0.442], ["H", 0.1451, 0.2702, 0.204], ["H", 0.6229, 0.2392, 0.2532], ["H", 0.9221, 0.9481, 0.2316], ["H", 0.6822, 0.1963, 0.2997], ["H", 0.3519, 0.6949, 0.8681], ["H", 0.0316, 0.5841, 0.8488], ["H", 0.8194, 0.4076, 0.9146], ["H", 0.045, 0.7227, 0.8374]]}, "structure_after_r2scan": {"lattice_angstrom": [[11.46, 0.0, 0.0], [-5.73, 9.924, 0.0], [0.0, 0.0, 26.09]], "sites_fractional": [["Mo", 0.1328, 0.6442, 0.0745], ["Se", 0.8005, 0.3102, 0.0115], ["Se", 0.8001, 0.3114, 0.1384], ["Mo", 0.3003, 0.9778, 0.0746], ["Se", 0.9666, 0.6444, 0.0105], ["Se", 0.9664, 0.6447, 0.1384], ["Mo", 0.1337, 0.1436, 0.0741], ["Se", 0.7997, 0.8107, 0.0104], ["Se", 0.7976, 0.8089, 0.1374], ["Mo", 0.2998, 0.4776, 0.0742], ["Se", 0.9667, 0.1442, 0.0109], ["Se", 0.9669, 0.1432, 0.1381], ["Mo", 0.4666, 0.8104, 0.0746], ["Se", 0.1327, 0.4774, 0.0108], ["Se", 0.1341, 0.4786, 0.1382], ["Mo", 0.4683, 0.3112, 0.0742], ["Se", 0.1336, 0.977, 0.0107], ["Se", 0.1331, 0.9773, 0.1382], ["Mo", 0.6321, 0.6434, 0.0739], ["Se", 0.3008, 0.3108, 0.0105], ["Se", 0.3019, 0.3108, 0.1369], ["Mo", 0.7993, 0.977, 0.0744], ["Se", 0.4658, 0.6441, 0.0103], ["Se", 0.4661, 0.6432, 0.1382], ["Mo", 0.6331, 0.1434, 0.0748], ["Se", 0.3, 0.8109, 0.011], ["Se", 0.2999, 0.8108, 0.1383], ["Mo", 0.8004, 0.4784, 0.0743], ["Se", 0.4674, 0.1438, 0.0107], ["Se", 0.467, 0.1447, 0.1386], ["Mo", 0.9664, 0.8107, 0.0745], ["Se", 0.6337, 0.4777, 0.0103], ["Se", 0.6344, 0.4786, 0.1379], ["Mo", 0.9675, 0.311, 0.0749], ["Se", 0.633, 0.9771, 0.0108], ["Se", 0.6331, 0.9767, 0.1385], ["O", 0.5191, 0.0607, 0.4683], ["Al", 0.9418, 0.9462, 0.4149], ["Al", 0.4319, 0.6543, 0.5059], ["O", 0.8428, 0.0274, 0.3932], ["O", 0.5643, 0.9213, 0.3413], ["Al", 0.232, 0.5457, 0.3277], ["O", 0.8896, 0.3043, 0.4029], ["O", 0.4083, 0.6007, 0.5723], ["O", 0.0917, 0.0144, 0.3747], ["O", 0.4929, 0.8355, 0.7618], ["O", 0.0626, 0.3224, 0.4724], ["O", 0.223, 0.3506, 0.7273], ["Al", 0.6856, 0.943, 0.7804], ["Al", 0.7476, 0.0147, 0.3382], ["Al", 0.6305, 0.162, 0.8143], ["Al", 0.2034, 0.3957, 0.4332], ["O", 0.6063, 0.7565, 0.4808], ["O", 0.4782, 0.4815, 0.6563], ["Al", 0.6197, 0.6265, 0.7918], ["Al", 0.8071, 0.5943, 0.597], ["O", 0.4345, 0.2964, 0.7293], ["O", 0.9919, 0.071, 0.4644], ["Al", 0.1812, 0.1902, 0.364], ["O", 0.8563, 0.9612, 0.753], ["O", 0.9338, 0.1533, 0.6655], ["Al", 0.9607, 0.3075, 0.342], ["O", 0.2765, 0.2063, 0.3105], ["Al", 0.1331, 0.6935, 0.7521], ["Al", 0.258, 0.8387, 0.6477], ["O", 0.7219, 0.0514, 0.7217], ["O", 0.037, 0.7582, 0.3605], ["O", 0.5494, 0.8938, 0.5486], ["O", 0.0398, 0.6013, 0.4551], ["Mg", 0.1937, 0.1611, 0.7196], ["O", 0.7888, 0.6074, 0.2818], ["O", 0.4141, 0.194, 0.6051], ["O", 0.766, 0.4577, 0.9055], ["Al", 0.0758, 0.2509, 0.6267], ["O", 0.1254, 0.5326, 0.5473], ["O", 0.5262, 0.6563, 0.3764], ["Al", 0.608, 0.5076, 0.2786], ["Al", 0.5207, 0.5453, 0.5961], ["O", 0.6986, 0.6681, 0.59], ["O", 0.6172, 0.4988, 0.8249], ["O", 0.1435, 0.0427, 0.5404], ["Al", 0.0331, 0.8492, 0.6662], ["Al", 0.8266, 0.5976, 0.7156], ["Al", 0.4346, 0.137, 0.4421], ["O", 0.3363, 0.7163, 0.4799], ["Al", 0.0043, 0.0706, 0.5305], ["O", 0.6909, 0.419, 0.6036], ["Al", 0.9287, 0.702, 0.4138], ["O", 0.508, 0.109, 0.7627], ["Al", 0.1906, 0.9157, 0.3748], ["O", 0.1804, 0.9289, 0.6237], ["Al", 0.3825, 0.6625, 0.7771], ["Al", 0.6727, 0.3998, 0.8505], ["O", 0.6901, 0.3311, 0.4487], ["O", 0.7681, 0.0937, 0.4823], ["O", 0.6917, 0.7957, 0.8137], ["O", 0.9298, 0.8651, 0.2441], ["O", 0.8219, 0.1753, 0.3105], ["O", 0.9478, 0.3526, 0.7226], ["O", 0.5094, 0.4389, 0.5454], ["Al", 0.6408, 0.6836, 0.4264], ["O", 0.4676, 0.5746, 0.7566], ["O", 0.0791, 0.2655, 0.3726], ["Al", 0.8285, 0.9817, 0.6878], ["O", 0.3304, 0.4641, 0.3178], ["O", 0.5942, 0.6558, 0.2717], ["Al", 0.402, 0.4302, 0.7153], ["O", 0.0041, 0.8455, 0.8135], ["O", 0.3102, 0.3308, 0.4072], ["Al", 0.132, 0.4322, 0.7117], ["O", 0.2716, 0.8035, 0.3921], ["O", 0.4307, 0.2425, 0.492], ["O", 0.8664, 0.351, 0.5022], ["O", 0.8076, 0.7645, 0.4058], ["O", 0.8864, 0.6722, 0.6561], ["O", 0.9133, 0.324, 0.5971], ["Al", 0.6867, 0.1976, 0.4883], ["O", 0.052, 0.4793, 0.3178], ["O", 0.4176, 0.9374, 0.6749], ["O", 0.5751, 0.5024, 0.4367], ["Al", 0.6348, 0.3989, 0.3989], ["O", 0.1231, 0.7471, 0.6884], ["O", 0.4952, 0.2302, 0.386], ["O", 0.3502, 0.6269, 0.8407], ["Al", 0.2146, 0.6659, 0.4318], ["O", 0.2579, 0.8674, 0.7696], ["O", 0.5724, 0.4521, 0.3432], ["O", 0.4736, 0.3735, 0.2481], ["Al", 0.4418, 0.4005, 0.4819], ["Al", 0.5485, 0.7526, 0.3173], ["O", 0.2179, 0.5948, 0.7432], ["O", 0.0491, 0.2249, 0.5604], ["Al", 0.2464, 0.5731, 0.597], ["O", 0.1639, 0.4358, 0.6427], ["Mg", 0.9371, 0.5926, 0.3193], ["O", 0.5316, 0.2329, 0.8424], ["Mg", 0.5196, 0.8836, 0.6248], ["Al", 0.4293, 0.204, 0.7858], ["O", 0.2565, 0.1156, 0.7916], ["O", 0.7363, 0.8704, 0.3096], ["Al", 0.0724, 0.6505, 0.5249], ["O", 0.3631, 0.7121, 0.3101], ["Al", 0.9195, 0.175, 0.438], ["Al", 0.3892, 0.8669, 0.341], ["O", 0.2009, 0.8254, 0.5194], ["O", 0.9533, 0.5887, 0.7546], ["O", 0.6196, 0.223, 0.2825], ["Al", 0.0002, 0.3508, 0.5362], ["Al", 0.5241, 0.2891, 0.5558], ["O", 0.0952, 0.9596, 0.7195], ["O", 0.2238, 0.5377, 0.3974], ["O", 0.1734, 0.3333, 0.2418], ["O", 0.1143, 0.6781, 0.8318], ["O", 0.8286, 0.5254, 0.3936], ["O", 0.3055, 0.7397, 0.6128], ["O", 0.3503, 0.4877, 0.4785], ["O", 0.7677, 0.3344, 0.8107], ["O", 0.9179, 0.9098, 0.6465], ["O", 0.6847, 0.8829, 0.6445], ["Al", 0.6904, 0.9303, 0.5115], ["Al", 0.8745, 0.4253, 0.4414], ["Al", 0.7539, 0.3014, 0.5973], ["Al", 0.8505, 0.4128, 0.7546], ["O", 0.6297, 0.2151, 0.5495], ["O", 0.6911, 0.2176, 0.6558], ["O", 0.7661, 0.6842, 0.75], ["O", 0.832, 0.9399, 0.5469], ["O", 0.3286, 0.9796, 0.3277], ["O", 0.728, 0.4233, 0.7164], ["Al", 0.7813, 0.764, 0.2756], ["O", 0.0051, 0.8419, 0.4568], ["Al", 0.8589, 0.8347, 0.7882], ["Al", 0.8165, 0.2017, 0.687], ["O", 0.1781, 0.1797, 0.6412], ["Al", 0.1542, 0.9353, 0.4916], ["O", 0.9288, 0.6339, 0.5517], ["Al", 0.7805, 0.8416, 0.6045], ["Al", 0.2381, 0.096, 0.6023], ["Mg", 0.4337, 0.1778, 0.3149], ["Al", 0.4408, 0.4737, 0.3689], ["O", 0.6742, 0.0451, 0.8271], ["Al", 0.1537, 0.9452, 0.7802], ["Mg", 0.4032, 0.8971, 0.5081], ["Al", 0.4276, 0.9406, 0.7416], ["Mg", 0.5689, 0.2996, 0.6722], ["Al", 0.3145, 0.3415, 0.269], ["O", 0.2635, 0.0087, 0.4375], ["H", 0.1147, 0.2708, 0.2165], ["H", 0.6284, 0.237, 0.2459], ["H", 0.9608, 0.9597, 0.2415], ["H", 0.6913, 0.2013, 0.2929], ["H", 0.3721, 0.6953, 0.866], ["H", 0.0745, 0.5919, 0.8488], ["H", 0.8056, 0.4092, 0.9204], ["H", 0.0542, 0.7148, 0.8383]]}, "definitions": "The barrier for holes is the channel's valence edge less the insulator's, and that for electrons is the insulator's conduction edge less the channel's. By our own rule, the glass's valence edge passes over one filled level for every 20 anions, which in oxides usually puts it 0.2 to 0.7 eV under the highest, and with nitrogen can put it further. Its conduction edge passes over up to as many empty levels that are spread over fewer than ten atoms.", "run_times": ["r²SCAN and HSE06 on the channel in our DFT code, 2 runs (3 to 12 atoms): 10 to 58 s each on 16 vCPUs (AMD EPYC).", "melt, quench and vibrations of the glass with PET-MAD, 6 runs (125 atoms): 3,907 to 4,171 s each on 4 vCPUs (AMD EPYC).", "r²SCAN relaxation of the glass in our DFT code, 6 runs (125 atoms): 93 to 195 s each on 16 vCPUs (AMD EPYC).", "levels of the glass in our DFT code, once with HSE06 and twice with dielectric-dependent PBE0, 6 runs (125 atoms): 194 to 330 s each on 16 vCPUs (AMD EPYC).", "melt and quench of the film with PET-MAD, 16 runs (159 atoms): 2,422 to 4,992 s each on 4 vCPUs (AMD EPYC).", "relaxation of the sheet on the film with PET-MAD and D3, 16 runs (195 atoms): 284 to 959 s each on 4 vCPUs (AMD EPYC, Intel Xeon).", "r²SCAN+rVV10 relaxation of the stack in our DFT code, 16 runs (195 atoms): 62 to 202 s each on 16 vCPUs (AMD EPYC, Intel Xeon)."]}